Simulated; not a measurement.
{"formula": "C2H18N8O8P2", "space_group": "P-1", "property": "phonon spectrum", "method": {"name": "harmonic phonons by finite displacements in r²SCAN+rVV10", "program": "Our DFT code for the forces and phonopy 4.13 for the interpolation, with our own scripts for the force constants and sums", "known_error": "In our tests of r²SCAN, 11 of 136 crystals with a measured structure had an imaginary mode, and in 7 crystals whose lowest mode was at 20i to 73i cm⁻¹, VASP's lay within 9 cm⁻¹ of it."}, "notes": ["The force constants are from frozen waves at 8 distinct wavevectors, on a superlattice that is at least 13 Å across.", "The LO–TO splitting is from Born charges and ε∞ found by perturbation theory in our DFT code with r²SCAN.", "The optical frequencies at Γ are without the shift of the longitudinal modes.", "The zone's boundary is listed only where a wave doubles the cell.", "The dispersion's lines are in the reciprocal axes of the conventional cell, and run from Γ up to the wave that doubles the primitive cell. A point with * is interpolated, which is least sure for the lowest branches, and can make a real mode imaginary. At ζ = 0 the longitudinal modes have their shift for that direction. Only the lowest and the highest modes are listed, and … stands for the rest.", "A negative frequency is an imaginary one.", "Wavevectors q are in the reciprocal axes of the conventional cell.", "The remaining notes are on the crystal's structure and ground state.", "The gap in r²SCAN+rVV10 is typically 20 to 30% too narrow, by our tests."], "caution": "Some of these results are doubtful; see the notes after them.", "values": {"has_imaginary_modes": true, "most_imaginary_frequency_cm-1": -727, "most_imaginary_at": "Γ", "highest_frequency_cm-1": 3594, "optical_frequencies_at_gamma_cm-1": [-727, -106, 48, 50, 71, 83, 92, 93, 99, 105, 109, 120, 124, 138, 152, 154, 163, 164, 176, 178, 194, 211, 230, 272, 327, 343, 344, 353, 361, 378, 431, 450, 453, 498, 503, 514, 518, 541, 548, 560, 583, 594, 618, 621, 633, 652, 672, 672, 685, 691, 717, 738, 748, 764, 780, 895, 929, 941, 957, 980, 983, 1003, 1004, 1029, 1048, 1081, 1082, 1120, 1129, 1147, 1159, 1163, 1185, 1199, 1240, 1258, 1263, 1347, 1355, 1366, 1390, 1437, 1449, 1470, 1477, 1572, 1576, 1627, 1633, 1684, 1690, 1705, 1707, 1715, 1725, 2507, 2614, 3275, 3278, 3345, 3350, 3426, 3431, 3450, 3450, 3467, 3473, 3526, 3526, 3581, 3582], "highest_longitudinal_frequency_at_gamma_cm-1": 3593, "frequencies_at_zone_boundary_cm-1": {"q = (0, 1/2, 0)": [-727, 21, 36, 40, 51, 62, 82, 86, 87, 94, 106, 116, 121, 122, 133, 135, 138, 157, 161, 182, 186, 200, 205, 209, 235, 236, 259, 313, 332, 347, 361, 374, 394, 444, 466, 478, 496, 509, 514, 529, 540, 558, 579, 588, 601, 631, 631, 639, 662, 672, 685, 696, 701, 741, 751, 767, 769, 888, 918, 935, 960, 966, 977, 981, 1009, 1021, 1035, 1056, 1083, 1085, 1122, 1145, 1150, 1158, 1163, 1187, 1199, 1254, 1259, 1302, 1346, 1355, 1367, 1393, 1437, 1450, 1472, 1475, 1573, 1575, 1630, 1636, 1686, 1686, 1704, 1708, 1716, 1719, 2508, 2659, 3275, 3277, 3347, 3348, 3427, 3433, 3449, 3452, 3468, 3470, 3526, 3528, 3581, 3582], "q = (0, 1/2, 1/2)": [-720, 28, 40, 61, 79, 80, 94, 101, 102, 108, 112, 114, 120, 121, 126, 133, 139, 152, 157, 159, 185, 196, 199, 213, 227, 241, 268, 316, 317, 352, 352, 375, 391, 443, 459, 473, 496, 513, 518, 533, 544, 562, 586, 587, 591, 631, 633, 642, 656, 675, 682, 692, 703, 740, 743, 764, 770, 849, 920, 939, 945, 949, 977, 983, 997, 1011, 1024, 1060, 1083, 1089, 1117, 1146, 1153, 1163, 1163, 1188, 1196, 1254, 1256, 1259, 1347, 1355, 1365, 1395, 1436, 1447, 1474, 1477, 1577, 1578, 1630, 1632, 1684, 1686, 1701, 1706, 1719, 1721, 2515, 2617, 3274, 3278, 3359, 3360, 3426, 3432, 3448, 3448, 3478, 3480, 3526, 3529, 3582, 3582], "q = (0, 0, 1/2)": [-715, -105, 21, 31, 50, 54, 67, 71, 92, 99, 104, 108, 110, 114, 123, 133, 138, 144, 158, 160, 169, 170, 180, 187, 195, 232, 275, 316, 339, 346, 354, 369, 382, 434, 448, 455, 498, 500, 518, 519, 550, 552, 579, 582, 589, 623, 628, 637, 653, 666, 667, 676, 705, 706, 738, 739, 767, 774, 897, 929, 942, 958, 980, 983, 1004, 1017, 1026, 1060, 1085, 1086, 1115, 1129, 1156, 1161, 1163, 1188, 1201, 1256, 1257, 1265, 1350, 1354, 1366, 1391, 1440, 1448, 1475, 1477, 1576, 1579, 1627, 1634, 1685, 1690, 1704, 1708, 1715, 1734, 2512, 2602, 3277, 3277, 3362, 3363, 3426, 3432, 3447, 3451, 3482, 3491, 3526, 3526, 3582, 3582], "q = (1/2, 0, 1/2)": [-408, -67, 19, 50, 55, 61, 67, 67, 87, 101, 104, 111, 112, 126, 132, 139, 143, 150, 152, 158, 169, 181, 193, 204, 221, 269, 273, 287, 294, 344, 353, 370, 397, 433, 454, 468, 486, 502, 511, 515, 538, 539, 563, 586, 587, 610, 631, 635, 652, 672, 673, 696, 709, 710, 738, 739, 767, 774, 907, 926, 939, 952, 978, 987, 993, 1008, 1021, 1053, 1088, 1089, 1117, 1124, 1159, 1160, 1167, 1186, 1211, 1242, 1255, 1264, 1348, 1353, 1368, 1393, 1437, 1440, 1472, 1477, 1578, 1580, 1616, 1639, 1684, 1689, 1694, 1711, 1728, 1735, 2515, 2622, 3273, 3277, 3357, 3357, 3427, 3431, 3447, 3452, 3471, 3482, 3526, 3526, 3587, 3590], "q = (1/2, 0, 0)": [-399, -50, 17, 53, 58, 62, 72, 77, 87, 93, 106, 115, 118, 124, 130, 131, 137, 142, 152, 171, 172, 178, 202, 210, 214, 273, 275, 298, 330, 340, 346, 365, 402, 438, 448, 465, 497, 500, 513, 521, 534, 536, 563, 576, 592, 610, 630, 638, 650, 671, 682, 687, 702, 723, 739, 747, 764, 782, 906, 925, 940, 950, 979, 986, 991, 1002, 1027, 1045, 1090, 1090, 1121, 1124, 1157, 1158, 1171, 1186, 1212, 1215, 1259, 1278, 1351, 1355, 1367, 1392, 1437, 1443, 1469, 1477, 1573, 1576, 1617, 1637, 1682, 1695, 1704, 1711, 1730, 1733, 2507, 2669, 3278, 3284, 3349, 3350, 3427, 3431, 3449, 3451, 3466, 3470, 3526, 3526, 3588, 3590], "q = (1/2, 1/2, 1/2)": [-346, -212, 29, 56, 58, 73, 77, 79, 94, 104, 105, 111, 118, 118, 123, 136, 145, 147, 150, 160, 173, 175, 186, 201, 208, 231, 260, 319, 323, 348, 353, 362, 375, 377, 464, 483, 503, 512, 516, 519, 537, 541, 553, 588, 590, 615, 635, 638, 648, 660, 684, 695, 706, 741, 743, 752, 765, 770, 905, 926, 940, 954, 979, 983, 992, 1009, 1025, 1045, 1086, 1090, 1116, 1131, 1158, 1158, 1167, 1188, 1225, 1233, 1255, 1256, 1352, 1356, 1367, 1394, 1436, 1439, 1474, 1475, 1578, 1579, 1628, 1628, 1684, 1685, 1694, 1707, 1729, 1730, 2512, 2619, 3273, 3276, 3355, 3357, 3427, 3430, 3449, 3449, 3473, 3475, 3525, 3528, 3587, 3589], "q = (1/2, 1/2, 0)": [-326, -218, 42, 50, 53, 72, 80, 80, 89, 100, 112, 113, 114, 118, 132, 134, 138, 144, 146, 149, 160, 188, 194, 198, 206, 257, 276, 301, 332, 347, 356, 366, 372, 376, 462, 483, 503, 508, 512, 522, 527, 535, 544, 587, 592, 608, 631, 641, 656, 667, 683, 693, 716, 725, 751, 761, 766, 783, 904, 924, 938, 957, 979, 982, 993, 1010, 1016, 1045, 1089, 1090, 1119, 1133, 1156, 1161, 1167, 1188, 1208, 1232, 1252, 1274, 1352, 1356, 1370, 1392, 1436, 1443, 1473, 1474, 1574, 1575, 1627, 1628, 1689, 1690, 1695, 1709, 1729, 1729, 2507, 2638, 3277, 3281, 3348, 3350, 3427, 3430, 3449, 3450, 3466, 3468, 3526, 3527, 3587, 3588]}, "dispersion_cm-1": {"(ζ, 0, 0)": {"ζ = 0": [-507, -25, 0, 0, 0, 50, 56, 71, 86, 93, 93, 105, 107, 120, 121, 124, 145, "…", 3473, 3526, 3526, 3582, 3593], "ζ = 1/4*": [-459, -48, 24, 32, 47, 60, 67, 73, 85, 90, 98, 107, 118, 119, 123, "…", 3471, 3526, 3526, 3585, 3592], "ζ = 1/2": [-399, -50, 17, 53, 58, 62, 72, 77, 87, 93, 106, 115, 118, 124, 130, "…", 3470, 3526, 3526, 3588, 3590]}, "(0, ζ, 0)": {"ζ = 0": [-727, 0, 0, 0, 48, 50, 71, 82, 84, 93, 95, 105, 109, 120, 120, 124, 143, "…", 3473, 3526, 3528, 3581, 3582], "ζ = 1/4*": [-727, 16, 28, 40, 44, 63, 70, 87, 92, 96, 101, 103, 113, 118, 125, "…", 3471, 3526, 3528, 3581, 3582], "ζ = 1/2": [-727, 21, 36, 40, 51, 62, 81, 86, 87, 94, 106, 116, 121, 122, 133, "…", 3470, 3526, 3528, 3581, 3582]}, "(0, 0, ζ)": {"ζ = 0": [-715, -104, 0, 0, 0, 48, 50, 71, 83, 92, 93, 99, 105, 109, 120, 124, 139, "…", 3494, 3526, 3526, 3582, 3582], "ζ = 5/24*": [-716, -106, 14, 24, 43, 47, 62, 76, 85, 93, 95, 101, 105, 109, 125, "…", 3493, 3526, 3526, 3582, 3582], "ζ = 1/4*": [-716, -107, 17, 28, 44, 51, 63, 76, 87, 94, 97, 102, 106, 110, 124, "…", 3493, 3526, 3526, 3582, 3582], "ζ = 1/2": [-715, -105, 21, 31, 50, 54, 67, 71, 92, 99, 104, 108, 110, 114, 123, "…", 3491, 3526, 3527, 3582, 3582]}}, "density_of_states": {"bin_width_cm-1": 200, "percent_of_modes": [19, 9, 10, 11, 6, 10, 7, 5, 7, 0, 0, 0, 1, 1, 0, 0, 4, 9], "percent_imaginary": 1.3}, "mean_frequency_cm-1": null, "zero_point_energy_meV_per_atom": null, "vibrational_entropy_J_per_K_mol_atoms": null, "isochoric_heat_capacity_J_per_K_mol_atoms": null}, "structure": {"cell": {"a": 6.736, "b": 6.649, "c": 7.363, "alpha": 84.74, "beta": 80.24, "gamma": 81.77}, "sites": [["C", "2i", 0.0567, 0.2425, 0.4457], ["H", "1a", 0, 0, 0], ["H", "1d", 0.5, 0, 0], ["H", "2i", 0.0752, 0.2329, 0.7211], ["H", "2i", 0.0888, 0.2382, 0.1655], ["H", "2i", 0.22, 0.7055, 0.6319], ["H", "2i", 0.221, 0.7159, 0.3945], ["H", "2i", 0.3142, 0.2156, 0.26], ["H", "2i", 0.4119, 0.3314, 0.6163], ["H", "2i", 0.4132, 0.086, 0.6369], ["H", "2i", 0.444, 0.488, 0.8447], ["P", "2i", 0.2874, 0.7487, 0.9995], ["O", "2i", 0.0572, 0.8239, 0.0336], ["O", "2i", 0.3086, 0.5829, 0.8544], ["O", "2i", 0.3624, 0.6537, 0.1741], ["O", "2i", 0.4071, 0.9213, 0.9067], ["N", "2i", 0.1536, 0.2425, 0.5897], ["N", "2i", 0.1608, 0.2318, 0.2765], ["N", "2i", 0.1454, 0.7494, 0.5231], ["N", "2i", 0.3668, 0.2147, 0.5606]], "relaxed_in": "r²SCAN+rVV10", "starting_structure": "a calculated one from the Materials Project"}, "ground_state": {"method": "r²SCAN+rVV10", "program": "our DFT code", "energy_above_hull_meV_per_atom": 96, "magnetic_order": "none"}, "notes_on_the_results": {"notes": ["There are imaginary modes at 8 of the 8 wavevectors that were calculated. The lowest calculated mode is 727i cm⁻¹ at Γ. It has 72% of its kinetic energy on H and 19% on P. H moves furthest. So the crystal would distort at 0 K, unless zero-point motion prevents it. Heat can make such a structure stable, which harmonic phonons can't show.", "The sums over the modes don't count as values, since they need every mode to be real. With every imaginary mode, which is 1.3% of all, taken as a real one of the same size, the sums over the zone give a mean frequency of 1110 cm⁻¹, a zero-point energy of 206.4 meV per atom, and at 298 K an entropy of 11.5 and a heat capacity of 10.3 J/(K·mol of atoms). The lowest gap in the spectrum runs from 888 to 895 cm⁻¹."]}, "run_times": {"this_property": ["Our DFT code, r²SCAN+rVV10 single point, 533 runs: from 4 s (38 atoms, 32 k-points) to 63 s (76 atoms, 16 k-points) on 16 vCPUs, summing to 2.0 h.", "Our DFT code, r²SCAN DFPT permittivity and Born charges with their ground state (38 atoms, 36 k-points, further k-points of its own for the field's response): 18 s on 16 vCPUs (AMD EPYC).", "phonopy, phonon spectrum and thermal properties from given force constants (38 atoms): 77 s on 4 vCPUs (Intel Xeon).", "phonopy, phonon density of states from given force constants (38 atoms): 20 s on 4 vCPUs (Intel Xeon).", "phonopy, phonon dispersion from given force constants (38 atoms): 2 s on 4 vCPUs (Intel Xeon).", "Together these used 32 vCPU-hours."]}}